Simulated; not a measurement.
{"formula": "NaAcTc2O8", "space_group": "I-4", "property": "refractive index and optical absorption", "method": {"name": "r²SCAN by independent particles, moved to HSE06's gap, without excitons, local fields, phonons or spin–orbit coupling", "program": "dft", "known_error": "We have no test on magnets, and in our tests on 54 other crystals with direct gaps over 1.2 eV, it missed the refractive index measured below the gap by 3% on average."}, "notes": ["Spin–orbit coupling, which is left out, may change the gap and this spectrum.", "The onsets share the error of HSE06's gap. In our one test on a magnet of a 4d or 5d metal HSE06's gap was about 2 eV wider than the measured one, and in 44 magnetic insulators of 3d metals it missed by 0.7 eV on average.", "Coordinates of k are in the reciprocal axes of the conventional cell.", "The remaining notes are on the crystal's structure and ground state.", "r²SCAN can choose the wrong magnetic order, or give one to a crystal that really has none."], "caution": "Some of these results are doubtful; see the notes after them.", "structure": {"cell": {"a": 5.424, "c": 11.856}, "sites": [["Na", "2a", 0, 0, 0], ["Ac", "2c", 0, 0.5, 0.25], ["Tc", "2b", 0, 0, 0.5], ["Tc", "2d", 0, 0.5, 0.75], ["O", "8g", 0.1413, 0.2385, 0.4214], ["O", "8g", 0.1358, 0.7455, 0.8262]], "relaxed_in": "r²SCAN", "starting_structure": "a calculated one from the Alexandria database"}, "values": {"refractive_index_at_long_wavelengths": 2.15, "electronic_permittivity": 4.62, "refractive_index_at_589_nm": 1.98, "refractive_index_at_589_nm_by_polarisation": {"across c": 1.88, "along c": 2.17}, "birefringence_at_long_wavelengths": 0.093, "birefringence_at_589_nm": 0.293, "abbe_number": null, "onset_of_direct_absorption_at_1_per_μm_eV": 1.79, "onset_above_band_gap_eV": 0.28, "onset_of_direct_absorption_at_10_per_μm_eV": 1.92, "direct_absorption_at_589_nm_per_μm": 0.83, "efficiency_of_an_ideal_solar_cell_0.5_μm_thick_by_direct_absorption_percent": 18.2}, "ground_state": {"method": "r²SCAN", "program": "dft", "energy_above_hull_meV_per_atom": 41, "magnetic_order": "ferrimagnetic"}, "notes_on_the_results": {"notes": ["Every transition is moved up by 1.35 eV, which makes the least direct gap 1.78 eV, as in HSE06. The band gap in HSE06 is 1.51 eV, and without a phonon or the flip of a spin nothing is absorbed between the two.", "The transition across r²SCAN's least direct gap, at the zone-boundary point k = (0, 0, 1), is forbidden or nearly so: its Kane energy 2|p|²/m is under 0.01 eV. No transition at that point up to 3.0 eV higher has a mean Kane energy of 1 eV.", "Some polarisation reaches 1 per μm at 1.78 eV, and at 1.89 eV all of them do, a spread of 0.11 eV. By axis, it is first reached at 1.78 eV across c and 1.89 eV along c.", "Up to 9 eV, the mean ε₂, smoothed by 0.1 eV, has 5 peaks, of which the lowest in energy and the most prominent are 1.8 at 1.9 eV, 1.1 at 2.7 eV, 0.89 at 3.7 eV and 4.9 at 5.6 eV.", "Light of 589 nm lies above the direct gap, so the index there is the real part of a complex one, which we haven't tested and which can change fast with the wavelength. The mean index doesn't rise from 656 nm to 486, where it is 2.58 and 2.26, so it has no Abbe number.", "Sunlight (AM1.5G) offers 28.8 mA/cm² above the band gap of 1.51 eV, of which a film 500 nm thick on a mirror, with no reflection at its front, absorbs 16.6 by direct transitions. With only the radiative loss of a perfect absorber with that gap, a film's efficiency would be 18.2%. That is as uncertain as the absorption near the edge.", "The shift exceeds the gap that it corrects, so the strength of the absorption near the edge is uncertain. Where that absorption is strong, the index is uncertain too, even at long wavelengths. In a magnet one shift for all transitions is crude, and those within an ion's own shell, which colour many such crystals, are missing.", "HSE06 can hold up moments and open a false gap in a compound of a 4d or 5d metal that is really a metal, as many ruthenates and molybdates are.", "The remaining notes are on the crystal's structure and ground state.", "Its opposed Tc moments are equal, as in an antiferromagnet, and it counts as ferrimagnetic only because no symmetry relates their sites.", "Without a U, the gap in r²SCAN of a compound with moments on an open d shell can be several times too narrow."]}, "run_times": {"this_property": ["HSE06 single point with band energies (12 atoms, 4×4×4 k-mesh, bands at 2 k-points, spin-polarised): 62 s on 16 vCPUs (Intel Xeon).", "r²SCAN single point with independent-particle optics, 2 runs (12 atoms, 600 k-points, spin-polarised): 84 s (1 k-point for the optics, 37 empty bands) and 4.9 min (60 empty bands, k·p interpolation between the k-points) on 16 vCPUs (Intel Xeon).", "Together these used 2.0 vCPU-hours."]}}